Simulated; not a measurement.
{"formula": "MgRh6P4", "space_group": "P-6m2", "property": "relaxed structure and formation energy", "method": {"name": "r²SCAN", "program": "dft", "known_error": "On compounds other than oxides and halides in our tests, it missed measured formation enthalpies by 0.06 eV per atom and volumes by 1.6% on average. Its competing phases and elements may have used any of our builds. Put on one zero, their energies agreed within 0.13 meV per atom in nine of ten, but about one magnetic run in fifty ended in another state."}, "notes": ["A learned potential took the relaxation's first steps, and DFT finished it. No distortion of lower symmetry was looked for, except any that an order of spins or orbitals brings, so the crystal may be unstable against one.", "The hull is built from a list of measured and predicted phases of these elements, in the same method. Most of those were relaxed by a learned potential and then loosely by DFT, which in a few left the potential's cell as it was.", "In our tests the cohesive energies of 22 transition metals missed by 0.4 eV per atom on average, and a compound carries its elements' errors in proportion.", "The states at the Fermi level are averaged over about 0.1 eV.", "A label such as Rh1 counts that element's sites, in the structure's order.", "The formation energy is relative to hcp Mg, fcc Rh and black P (measured enthalpies usually start from red P or else from white P, which lies higher).", "Our list of phases has no other structure of this formula, so none was compared."], "values": {"formation_energy_eV_per_atom": -0.805, "energy_above_hull_meV_per_atom": 32, "cohesive_energy_eV_per_atom": 5.16, "band_gap_eV": 0.0, "states_at_fermi_level_per_eV_per_atom": 0.4, "unenhanced_sommerfeld_coefficient_mJ_per_K2_per_mol_of_atoms": 0.94, "density_g_per_cm3": 8.42, "volume_Å3_per_atom": 13.73, "magnetic_order": "none", "dimensions_of_bonding": 3, "is_polar": false, "nearest_neighbours_Å": {"Rh–P": 2.31, "Mg–P": 2.88}, "neighbours": {"Mg": "6 P at 2.88 Å and 6 Rh at 2.93 Å [MgP₆ trigonal prism]", "Rh1": "5 P (1 at 2.44 and 4 at 2.46 Å) and 6 Rh at 2.80 Å", "Rh2": "4 P (2 at 2.31 and 2 at 2.46 Å), 6 Rh (4 at 2.80 and 2 at 2.97 Å) and 2 Mg at 2.93 Å [RhP₄ tetrahedron, angles 92 to 117°]", "P1": "9 Rh (3 at 2.44 and 6 at 2.46 Å)", "P2": "6 Rh (2 at 2.31 and 4 at 2.46 Å) and 2 Mg at 2.88 Å"}, "shortest_distances_of_other_pairs_Å": {"Mg–Mg": 3.53}, "lowest_mixture_of_other_formulas": [{"formula": "Rh2P", "space_group": "Fm-3m", "share_of_atoms": 0.545, "formation_energy_eV_per_atom": -0.844, "structure_is_from": "the Materials Project"}, {"formula": "Mg4Rh7P6", "space_group": "Im-3m", "share_of_atoms": 0.386, "formation_energy_eV_per_atom": -0.845, "structure_is_from": "the Materials Project"}, {"formula": "RhP2", "space_group": "P2_1/c", "share_of_atoms": 0.068, "formation_energy_eV_per_atom": -0.741, "structure_is_from": "the Materials Project"}], "energy_above_that_mixture_meV_per_atom": 32}, "measured": ["Measured at an unlisted temperature: a = 7.029 Å and c = 3.519 Å (Wurth and Mewis, Zeitschrift für anorganische und allgemeine Chemie 625, 449, 1999; COD 1522253). The relaxed volume is 0.3% larger. In the measured cell, the relaxed fractional coordinates put every atom within 0.01 Å of its measured place.", "Measured: volume 13.69 Å³/atom (diffraction)."], "structure": {"cell": {"a": 7.026, "c": 3.532}, "sites": [["Mg", "1a", 0, 0, 0], ["Rh", "3j", 0.5339, 0.4661, 0], ["Rh", "3k", 0.1923, 0.8077, 0.5], ["P", "1c", "1/3", "2/3", 0], ["P", "3k", 0.8135, 0.1865, 0.5]], "relaxed_in": "r²SCAN", "before_relaxation": {"source": "a measured one from the Crystallography Open Database", "space_group": "P-6m2", "cell": {"a": 7.029, "c": 3.519}, "sites": [["Mg", "1a", 0, 0, 0], ["Rh", "3j", 0.5344, 0.4656, 0], ["Rh", "3k", 0.1925, 0.8075, 0.5], ["P", "1c", "1/3", "2/3", 0], ["P", "3k", 0.814, 0.186, 0.5]]}}, "notes_on_the_results": {"notes": ["Through its 6 P, Mg shares faces with 2 Mg, edges with 12 Rh, and corners with 12 Rh. Through its 5 P, Rh1 shares edges with 2 Mg and 8 Rh, and corners with 4 Mg and 12 Rh (Rh–P–Rh 120 to 134°). Through its 4 P, Rh2 shares edges with 2 Mg and 6 Rh, and corners with 14 Rh (Rh–P–Rh 92 to 139°).", "The relaxed crystal is itself among the listed phases, one from the Materials Project, and the Materials Project or the COD lists a sample in its space group.", "No lower state came from starting with parallel spins."]}, "run_times": {"relaxation_and_ground_state": ["r²SCAN single point, 5 runs (11 atoms): from 10 s (112 k-points, spin-polarised) to 21 s (686 k-points) on 4 vCPUs (AMD EPYC), summing to 75 s.", "r²SCAN relaxation (11 atoms, 297 k-points, 5 steps): 22 s on 4 vCPUs (AMD EPYC).", "r²SCAN single point with band energies (11 atoms, 396 k-points, bands at 158 k-points): 10 s on 16 vCPUs (AMD EPYC).", "Together these used 9.1 vCPU-minutes."]}}